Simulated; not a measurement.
{"subject": "Diffusion of one Mo adatom on Ta(110) with Pb in a quarter of its top layer", "series": ["Adatoms on Ta(110) with Pb in a quarter of its top layer, in which the adatom changes", "Mo adatoms on Ta(110), with a solute in a quarter of its top layer, in which the solute changes"], "substrate": "The cell has Pb₄Ta₆₀ and one adatom, in 11.41 × 11.41 Å at 109°, and is 22.5 Å high. It was cut from the bcc crystal (a = 3.294 Å in r²SCAN+rVV10), with close-packed rows along x, and its lowest 32 atoms are held. The added element's arrangement is a chosen model, p(2×2), and wasn't compared with others, such as mixed, clustered or misfitted ones. The clean slab was relaxed in each semilocal method, also from one random shake, which found nothing lower by over 0.02 eV. No other reconstruction was tried, whatever the real face does.", "method": {"r²SCAN+rVV10": "Plane-wave PAW in the DFT code, with a cutoff of 450 eV (the middle of a smooth one), 3 × 3 k-points centred on Γ, Gaussian smearing of 0.15 eV extrapolated to zero, and a dipole correction. Spin is collinear, with a free moment. Each site and saddle is converged to 0.03 eV/Å on DFT's own forces, and each saddle's DFT curvature along its path is negative or nearly zero, unless a doubt says otherwise. Forces had an SCF tolerance of 1e-6 eV an atom, which is looser than the default. Each energy had the default, and the program's search for lower electronic states.", "PBEsol": "Converged in the same way at its own lattice constant (-0.4%), with a cutoff of 420 eV. Its points began at r²SCAN+rVV10's, and it had no search of its own for other sites or paths.", "RPBE": "Converged in the same way at its own lattice constant (+1.4%), with a cutoff of 420 eV. Its points began at r²SCAN+rVV10's, and it had no search of its own for other sites or paths.", "search": "The learned potential PET-MAD-S v1.6.0 and then PET-OMAD-S v1.0.0, corrected to this case's 42 r²SCAN+rVV10 points, proposed the structures. From 13 unlike places it found 2 sites and traced 10 paths between sites, and 5 exchanges with one surface atom, of which DFT followed the lowest if it came within about 0.6 eV of the hops. Every energy here is DFT's, but which sites a saddle joins, and the stability of each point in other directions, rest on that corrected potential.", "left_out": "The energies have no zero-point or thermal part, and no spin–orbit coupling. The cell is neutral, and the surface has no defects but those named."}, "known_errors": ["No measurement on a strained, capped, alloyed or partly covered metal was compared. Against 87 measured barriers on flat faces, mostly of metals, r²SCAN+rVV10's median error is 26% (0.08 eV), more often too high than too low, which misses our mark of 20%. Between cases that share an adatom or a substrate and differ by over 0.1 eV, it has the right order in 169 of 186 pairs, with a mean error of 47% of the mean difference. The measurements have errors too, and those of different laboratories sometimes differ severalfold. On the 67 that all three have, the median errors are 25% in r²SCAN+rVV10, 26% in PBEsol and 19% in RPBE.", "Against 26 measured adsorption energies of metal atoms, nearly all on metals, r²SCAN+rVV10's median error is 26% (0.53 eV; always guessing the measured median gives 15%), and it binds too strongly in 21. That misses our mark of 10%.", "A harder search from other starts, begun on another potential, was made for 24 random cases of this sort. It changed none of 31 barriers by over 0.03 eV, and 2 more had a value in only one of the searches. Rearranged structures are only met by chance, and it met one over 0.1 eV below the usual search's lowest in 1 of those cases. In one its lowest site was 1.6 eV (20%) higher.", "In 15 random cases on flat metals, two more layers with a finer k-mesh and more vacuum changed barriers by a mean of 0.01 eV (2% of their mean size) and at most 0.03 eV, and adsorption energies by a mean of 0.04 eV (1% or less of their mean size) and at most 0.14 eV. In 1 case the larger cell gave no barrier. In one more the two cells' lowest sites were unlike structures, 2.8 eV apart.", "In 11 random cases on flat metals, a wider cell changed barriers by a mean of 0.01 eV (3% of their mean size) and at most 0.07 eV, and adsorption energies by a mean of 0.04 eV (1% of their mean size) and at most 0.11 eV. In one more the two cells' lowest sites were unlike structures, 1.1 eV apart."], "meanings": "An adsorption energy is from the clean slab and the free atom, and is negative where the atom binds. A barrier for hopping is the highest saddle on the lowest route that was found from the adatom's lowest site to a copy of it, less that site's energy. A structure counts as rearranged, and not as a site, if an atom of the slab has left its place, or if the adatom lies over 2 Å below where it would touch the slab from above (by covalent radii). In an exchange the adatom takes a surface atom's place, and that atom becomes the adatom. Its barrier also counts from the lowest site.", "doubts": ["Some of these results are doubtful; see the notes after them."], "energies_eV": {"barrier for hopping, in the easiest direction": {"r²SCAN+rVV10": 1.31, "PBEsol": 1.401, "RPBE": 1.241}, "barrier for exchange with a surface atom": {"r²SCAN+rVV10": 0.668, "PBEsol": 0.707, "RPBE": 0.572}, "adsorption energy": {"r²SCAN+rVV10": -3.922, "PBEsol": -5.103, "RPBE": -3.919}, "energy after an exchange, from the adatom's lowest site": {"r²SCAN+rVV10": -2.33}, "adsorption energy in the rearranged structure": {"r²SCAN+rVV10": -5.829}}, "agreement_between_methods": ["The barrier for hopping spans 0.160 eV among these 3 methods, or 12% of their mean size.", "The adsorption energy spans 1.184 eV among these 3 methods, or 27% of their mean size.", "Of the easiest hop and exchange, exchange is lower in r²SCAN+rVV10, PBEsol and RPBE.", "They agree on the sign of each energy that more than one of them gives."], "rates_per_second": {"about": "At 25, 100, 250 and 400 °C, for crossing one copy of that saddle from the site that its barrier counts from, by transition-state theory with no tunnelling or recrossing. Every method takes r²SCAN+rVV10's prefactors, which treat the adatom alone, on a held slab, as a quantum harmonic oscillator. The prefactors haven't been checked against measurements, and an error of 0.1 eV in a barrier changes a rate 49-fold at 25 °C and 5.6-fold at 400 °C.", "hopping, in the easiest direction": {"prefactor": "3.5e12, 3.5e12, 3.5e12, 3.5e12 (from vibrations of 3.7, 3.8 and 6.3 THz at the site, and 4.4 and 5.8 THz across the saddle)", "r²SCAN+rVV10": "2.5e-10, 7.1e-6, 8.4e-1, 5.4e2", "PBEsol": "7.3e-12, 4.2e-7, 1.1e-1, 1.1e2", "RPBE": "3.7e-9, 6.1e-5, 3.9e0, 1.8e3", "fastest_over_slowest": "5.1e2, 1.4e2, 35, 16"}, "exchange with a surface atom": {"prefactor": "3.5e12, 3.5e12, 3.5e12, 3.5e12 (assumed to be that for hopping in the easiest direction, so these rates may be tenfold off or more)", "r²SCAN+rVV10": "1.8e1, 3.3e3, 1.3e6, 3.5e7", "PBEsol": "3.9e0, 9.9e2, 5.4e5, 1.8e7", "RPBE": "7.6e2, 6.6e4, 1.1e7, 1.8e8", "fastest_over_slowest": "1.9e2, 67, 20, 10"}}, "routes_in_r²SCAN+rVV10": {"barrier for hopping, in the easiest direction": "Routes of this height span the whole plane. On the corrected potential one of them has 2 moves, of 2.3 and 3.4 Å, and advances by (-1.9, 5.4) Å.", "barrier for exchange with a surface atom": "On the corrected potential the Pb atom that is pushed out ends 3.6 Å from where the adatom was."}, "sites_and_saddles_in_r²SCAN+rVV10": {"lowest site": {"place": "0.4 Å from a threefold site", "nearest_neighbours_A": "2 Ta at 2.51, 1 Ta at 2.57", "height_over_the_clean_slab's_outermost_atom_A": 1.11, "most_displaced_atom_of_the_slab": "Pb, by 0.16 Å", "adatom's_Bader_charge_e": -0.39, "adatom's_Hirshfeld_moment_muB": 0.0, "change_in_the_work_function_eV": -0.21, "atoms_around_the_adatom_A": "Mo 0.00 0.00 0.00; Ta 0.67 1.60 -1.81; Ta -1.28 -1.17 -1.81; Ta 1.61 -1.14 -1.64; Pb -2.21 1.56 -0.95; Pb -0.32 -3.89 -1.12; Pb 3.56 1.60 -1.12; Ta -0.32 0.22 -4.09"}, "saddle of the hop": {"energy_over_the_lowest_site_eV": 1.31, "nearest_neighbours_A": "1 Ta at 2.27, 1 Ta at 2.69", "height_over_the_clean_slab's_outermost_atom_A": 0.97, "most_displaced_atom_of_the_slab": "Pb, by 1.03 Å, with its neighbours 1 Mo at 2.72, 1 Ta at 2.81, 1 Ta at 2.94, 1 Ta at 2.98, 1 Ta at 2.99, 1 Ta at 3.31 Å", "adatom's_Bader_charge_e": -0.18, "adatom's_Hirshfeld_moment_muB": 0.24, "cell's_moment_muB": 0.28, "change_in_the_work_function_eV": -0.09, "adatom's_rough_share_of_the_motion_along_the_path": 0.73, "atoms_around_the_adatom_A": "Mo 0.00 0.00 0.00; Ta 0.19 -1.33 -1.84; Ta 1.66 1.39 -1.60; Pb -1.01 2.42 -0.74; Ta -2.61 -1.36 -1.53; Ta 3.10 -1.19 -1.54; Pb 1.46 -3.41 -0.27; Ta -3.54 1.22 -1.62; Ta -1.69 0.19 -3.77; Ta 1.23 0.08 -3.98"}, "saddle of the exchange": {"energy_over_the_lowest_site_eV": 0.668, "nearest_neighbours_A": "1 Ta at 2.43, 1 Ta at 2.51, 1 Ta at 2.55", "height_over_the_clean_slab's_outermost_atom_A": 0.61, "most_displaced_atom_of_the_slab": "Pb, by 1.55 Å, with its neighbours 1 Mo at 2.75, 1 Ta at 2.86, 1 Ta at 2.91, 1 Ta at 3.01 Å", "adatom's_Bader_charge_e": -0.44, "adatom's_Hirshfeld_moment_muB": 0.0, "change_in_the_work_function_eV": 0.0, "adatom's_rough_share_of_the_motion_along_the_path": 0.27, "atoms_around_the_adatom_A": "Mo 0.00 0.00 0.00; Ta -1.09 -1.73 -1.31; Ta -1.81 1.16 -1.31; Ta 1.82 -1.27 -1.26; Pb 1.79 2.03 0.46; Ta 0.08 -0.05 -3.33; Ta 0.10 3.76 -1.34"}, "end of the exchange": {"energy_over_the_lowest_site_eV": -2.33, "nearest_neighbours_A": "4 Ta at 2.68, 1 Ta at 2.74, 1 Ta at 2.77, 1 Pb at 2.90", "height_over_the_clean_slab's_outermost_atom_A": -0.65, "most_displaced_atom_of_the_slab": "Pb, by 2.38 Å, with its neighbours 1 Mo at 2.90, 1 Ta at 2.92, 2 Ta at 3.19 Å", "place": "in the place of the atom that it pushed out", "adatom's_Bader_charge_e": -0.66, "adatom's_Hirshfeld_moment_muB": 0.0, "change_in_the_work_function_eV": 0.14, "atoms_around_the_adatom_A": "Mo 0.00 0.00 0.00; Ta 2.68 0.09 0.00; Ta -0.81 2.56 0.00; Ta -2.68 -0.06 -0.04; Ta 0.84 -2.55 -0.04; Ta -0.94 -1.33 -2.21; Ta 0.96 1.36 -2.21; Pb 0.96 1.36 2.37; Ta -1.90 1.37 -2.27; Ta 1.93 -1.34 -2.27; Ta -1.95 -2.75 0.06; Ta 1.99 2.82 0.06"}, "other site 1": {"energy_over_the_lowest_site_eV": 0.016, "place": "0.3 Å from a long bridge (the lattice's own site)", "nearest_neighbours_A": "1 Ta at 2.38, 1 Ta at 2.57, 1 Ta at 2.64", "height_over_the_clean_slab's_outermost_atom_A": 0.87, "most_displaced_atom_of_the_slab": "Pb, by 0.65 Å", "adatom's_Bader_charge_e": -0.39, "adatom's_Hirshfeld_moment_muB": 0.0, "change_in_the_work_function_eV": -0.16, "atoms_around_the_adatom_A": "Mo 0.00 0.00 0.00; Ta 1.14 1.32 -1.63; Ta -1.77 1.15 -1.47; Ta 1.43 -1.64 -1.49; Pb -1.73 -1.85 -0.96; Ta -0.20 -0.28 -3.67; Ta -0.08 3.88 -1.54"}, "rearranged structure": {"energy_over_the_lowest_site_eV": -1.907, "nearest_neighbours_A": "1 Ta at 2.63, 2 Ta at 2.70, 1 Ta at 2.71, 1 Ta at 2.72, 1 Pb at 2.98, 1 Ta at 3.12", "height_over_the_clean_slab's_outermost_atom_A": -0.73, "most_displaced_atom_of_the_slab": "Ta, by 2.96 Å, with its neighbours 1 Ta at 2.72, 1 Ta at 2.78, 1 Ta at 2.80, 1 Ta at 2.81, 1 Ta at 2.84, 1 Pb at 2.93, 1 Pb at 3.01, 1 Ta at 3.17 Å", "adatom's_Bader_charge_e": -0.56, "adatom's_Hirshfeld_moment_muB": 0.0, "change_in_the_work_function_eV": 0.16, "atoms_around_the_adatom_A": "Mo 0.00 0.00 0.00; Ta -0.72 2.53 0.08; Ta -0.88 -1.37 -2.15; Ta 1.04 1.29 -2.13; Ta -2.71 -0.04 0.10; Ta 0.84 -2.59 0.03; Pb 2.92 -0.08 0.60; Ta -1.80 1.31 -2.19; Ta 2.00 -1.40 -2.19; Ta -1.86 -2.76 0.12; Ta 2.03 2.73 0.05"}}, "clean_surface": {"work_function_eV": {"r²SCAN+rVV10": 4.31, "PBEsol": 4.28, "RPBE": 4.02}, "top_layer's_d_band_centre_from_the_Fermi_level_eV": {"r²SCAN+rVV10": {"Ta": 1.12}}}, "free_atom": {"moment_muB": {"r²SCAN+rVV10": 6.0, "PBEsol": 6.0, "RPBE": 6.0}}, "notes_on_the_results": {"doubts": ["The search met a structure in which the atom has gone beneath the surface, or displaced or reacted with its atoms, and which is 1.91 eV lower in r²SCAN+rVV10. So any barriers are those of a metastable adatom, and the barrier to that structure, which wasn't calculated, may be lower."]}, "run_times": ["r²SCAN+rVV10 relaxation of a bulk metal in the DFT code (1 atoms): 12 s on 8 vCPUs (AMD EPYC).", "r²SCAN+rVV10 relaxation of a clean slab (64 atoms): 907 s on 16 vCPUs (AMD EPYC).", "search for sites and paths on the learned potential PET-MAD-S v1.6.0 (65 atoms): 432 s on 8 vCPUs (Intel Xeon).", "r²SCAN+rVV10 single points that steer the search in the DFT code, 9 runs (65 atoms): 508 to 1,554 s each on 16 vCPUs (AMD EPYC, Intel Xeon, Intel Xeon 6975P-C, Intel Xeon Platinum 8488C).", "search for sites and paths on the learned potential PET-OMAD-S v1.0.0, corrected to the DFT points so far, 4 runs (65 atoms): 319 to 770 s each on 8 vCPUs (AMD EPYC, Intel Xeon).", "r²SCAN+rVV10 points that settle a minimum, and its search for lower states, in the DFT code, 4 runs (65 atoms): 1,132 to 2,466 s each on 16 vCPUs (AMD EPYC, Intel Xeon).", "r²SCAN+rVV10 points that settle a saddle, and its search for lower states, in the DFT code, 3 runs (65 atoms): 2,568 to 6,018 s each on 16 vCPUs (AMD EPYC, Intel Xeon).", "r²SCAN+rVV10 single point of a clean slab, with the search for lower states, in the DFT code (64 atoms): 1,310 s on 16 vCPUs (Intel Xeon).", "r²SCAN+rVV10 states of a free atom in the DFT code (1 atoms): 25 s on 8 vCPUs (AMD EPYC).", "r²SCAN+rVV10 single points for the adatom's vibrations in the DFT code, 2 runs (65 atoms): 1,149 to 3,985 s each on 16 vCPUs (Intel Xeon).", "PBEsol relaxation of a bulk metal in the DFT code (1 atoms): 8 s on 8 vCPUs (AMD EPYC).", "PBEsol relaxation of a clean slab, 2 runs (64 atoms): 69 to 686 s each on 16 vCPUs (Intel Xeon 6975P-C).", "PBEsol single point of a clean slab, with the search for lower states, in the DFT code (64 atoms): 719 s on 16 vCPUs (Intel Xeon).", "PBEsol states of a free atom in the DFT code (1 atoms): 10 s on 8 vCPUs (AMD EPYC).", "PBEsol points that settle a minimum, and its search for lower states, in the DFT code, 2 runs (65 atoms): 737 to 776 s each on 16 vCPUs (AMD EPYC).", "PBEsol points that settle a saddle, and its search for lower states, in the DFT code, 2 runs (65 atoms): 1,546 to 3,108 s each on 16 vCPUs (Intel Xeon).", "RPBE relaxation of a bulk metal in the DFT code (1 atoms): 9 s on 8 vCPUs (AMD EPYC).", "RPBE relaxation of a clean slab, 2 runs (64 atoms): 67 to 762 s each on 16 vCPUs (Intel Xeon 6975P-C).", "RPBE single point of a clean slab, with the search for lower states, in the DFT code (64 atoms): 1,036 s on 16 vCPUs (Intel Xeon).", "RPBE states of a free atom in the DFT code (1 atoms): 9 s on 8 vCPUs (AMD EPYC).", "RPBE points that settle a minimum, and its search for lower states, in the DFT code, 2 runs (65 atoms): 1,221 to 1,305 s each on 16 vCPUs (Intel Xeon, Intel Xeon 6975P-C).", "RPBE points that settle a saddle, and its search for lower states, in the DFT code, 2 runs (65 atoms): 1,362 to 7,879 s each on 16 vCPUs (AMD EPYC, Intel Xeon)."]}